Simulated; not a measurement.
{"formula": "SrCaY4S8", "space_group": "R3m", "property": "refractive index and optical absorption", "method": {"name": "r²SCAN+rVV10 by independent particles, moved to HSE06's gap, without excitons, local fields, phonons or spin–orbit coupling", "program": "dft", "known_error": "In our tests on 54 crystals with direct gaps over 1.2 eV, it missed the refractive index measured below the gap by 3% on average, while Abbe numbers were about a quarter too high, and absorption near the edge was often only half the measured."}, "notes": ["The onsets share the error of HSE06's gap. In our tests on 150 semiconductors to which it gave 1 to 4 eV, HSE06 missed the measured gap by 0.3 eV on average, and was up to about 1 eV too narrow in ionic ones.", "The remaining notes are on the crystal's structure and ground state.", "The gap in r²SCAN+rVV10 is typically 20 to 30% too narrow, by our tests."], "structure": {"cell": {"a": 8.092, "c": 20.25}, "sites": [["Sr", "3a", 0, 0, 0], ["Ca", "3a", 0, 0, 0.3748], ["Y", "3a", 0, 0, 0.6222], ["Y", "9b", 0.1698, 0.8302, 0.8313], ["S", "3a", 0, 0, 0.239], ["S", "3a", 0, 0, 0.7558], ["S", "9b", 0.1575, 0.8425, 0.0923], ["S", "9b", 0.1725, 0.8275, 0.5742]], "relaxed_in": "r²SCAN+rVV10", "starting_structure": "a calculated one from the Alexandria database"}, "values": {"refractive_index_at_long_wavelengths": 2.17, "electronic_permittivity": 4.72, "refractive_index_at_589_nm": 2.27, "refractive_index_at_589_nm_by_polarisation": {"across c": 2.28, "along c": 2.24}, "birefringence_at_long_wavelengths": 0.034, "birefringence_at_589_nm": 0.041, "abbe_number": 16, "onset_of_direct_absorption_at_1_per_μm_eV": 3.79, "onset_above_band_gap_eV": 0.33, "onset_of_direct_absorption_at_10_per_μm_eV": 4.07, "direct_absorption_at_589_nm_per_μm": 0, "efficiency_of_an_ideal_solar_cell_0.5_μm_thick_by_direct_absorption_percent": 0.4}, "ground_state": {"method": "r²SCAN+rVV10", "program": "dft", "energy_above_hull_meV_per_atom": 136, "magnetic_order": "none"}, "notes_on_the_results": {"notes": ["Every transition is moved up by 0.65 eV, which makes the least direct gap 3.51 eV, as in HSE06. The band gap in HSE06 is 3.46 eV, and without phonons nothing is absorbed between the two.", "The transition across r²SCAN+rVV10's least direct gap, at Γ, is weak: its Kane energy 2|p|²/m is 0.03 eV, as a mean over polarisations (0.05 across c and 0.00 along c). That is summed over the 2 transitions within about 0.03 eV of the lowest. The first transition at that point whose mean Kane energy is 1 eV or more lies 0.45 eV higher.", "Some polarisation reaches 1 per μm at 3.71 eV, and at 3.86 eV all of them do, a spread of 0.15 eV. By axis, it is first reached at 3.86 eV across c and 3.71 eV along c.", "Up to 11 eV, the mean ε₂, smoothed by 0.1 eV, has a peak of 7.4 at 5.7 eV."]}, "run_times": {"this_property": ["HSE06 single point with band energies (14 atoms, 3×3×3 k-mesh, bands at 3 k-points): 30 s on 16 vCPUs (AMD EPYC).", "r²SCAN+rVV10 single point with independent-particle optics (14 atoms, 4×4×4 k-mesh, 155 bands, k·p interpolation between the k-points): 86 s on 4 vCPUs (AMD EPYC).", "r²SCAN+rVV10 single point with independent-particle optics (14 atoms, 4×4×4 k-mesh, 1 k-point for the optics, 60 empty bands): 51 s on 4 vCPUs (AMD EPYC).", "Together these used 17 vCPU-minutes."]}}